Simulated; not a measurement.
{"material": "amorphous SiO₂/largely crystalline HfO₂ with an oxide layer of Ag", "family": "dipole layers between amorphous silica and largely crystalline hafnia", "design": {"dopant": "Ag", "codopant": null, "share": 50}, "added_cations_1e14_per_cm2": {"Ag": 7.26}, "method": "Learned potentials made this structure. NEP89 quenched the two films, and PET-MAD relaxed them, and then, with every mass set to 25 u, melted the middle of the stack at 5000 K, held it at 3200 K for 4.5 ps, cooled it to 1400 K in 9 ps and then to 100 K, and relaxed it. r²SCAN at 500 eV (PAW, Γ point, dipole correction) then relaxed it for up to 12 steps, towards 0.12 eV/Å. Atoms tagged 0 stayed where the potentials put them, and those tagged 2 moved as one body. The undoped stacks' and crystalline oxides' values were calculated beforehand in the DFT code, with the same PAW files. A threshold shift is the vacuum step of a blank, which is the same stack with a layer of HfO₂, less this stack's.", "check_against_measurements": "This method missed its check: for six elements, differences between mean shifts were 0.32 V off, where 0.25 was allowed and predicting no change gives 0.44. That supports a large change's direction, and not its size. The other quantities are unchecked. No measured shift was compared for Ag.", "limits": "There is no silicon channel, gate metal or fixed charge, and the layer was put at the interface by hand. The potentials have no explicit long-range electrostatics. PET-MAD's energies favour large dipoles more than r²SCAN's do, so it probably exaggerates differences between layers. The slab's free faces can set its gap. The melt's height is fixed by an assumed volume for each oxide, which the added thickness mostly repeats.", "note": "This is one small glass. Its step scatters from glass to glass by 0.6 to 1.2 V, depending on the layer, so only the mean of many is a prediction. A state's shares are as the DFT code divides it among the atoms, and another division would give other shares.", "zero_of_the_shifts": "The blank only adds HfO₂ to HfO₂, which should shift nothing, yet its vacuum step lies 0.26 ± 0.05 V from that of the stack with no layer, for an unknown cause. So the zero of these shifts is unsure by about that much, and those from the blank were mostly more negative than the measured ones.", "threshold_shift_of_all_cells_V": {"mean": -0.943, "standard_error": 0.082, "cells": 121, "mean_from_the_stack_with_no_layer": -0.669}, "r2SCAN": {"vacuum_step_hafnia_less_silica_eV": -2.572, "slab_gap_eV": 2.354, "highest_filled_state_shares": {"O": 0.35, "Si": 0.01, "Hf": 0.01, "Ag": 0.62}, "lowest_empty_state_shares": {"O": 0.41, "Si": 0.02, "Hf": 0.14, "Ag": 0.44}, "threshold_shift_V": 0.628, "largest_force_left_eV_per_angstrom": 1.197, "dopants": {"Ag": {"effective_coordination_number": 3.0, "oxygen_bond_angstrom": 2.299, "share_of_its_oxygens_on_Si": 0.57, "share_of_its_oxygens_on_Hf": 0.52}}, "Si_O_Si_bridges": 45, "oxygens_on_one_Si": 7, "O_O_bonds": 0}, "structure_from_the_learned_potentials": {"cell_angstrom": [10.5, 10.5, 29.0], "elements": "O O O O O Si Si O Si Si Si Si O O O O O O Si O O O Si O Si Si O Si Si O O O O O O Si O O O O Si O O O O Si Si Si O O O Si Si Si O O O O O O O Si O O O Si O O Si Si O O Hf Hf O Hf Hf O Hf O O O O O Hf O O O O Hf O O Hf Hf Hf Hf Hf O Hf O O Hf Hf O O O O O O O O Hf O O Hf O Hf O O O O O Hf O O Hf O O O O O Hf O O O O Hf O Hf O O O Hf O Ag O Ag Ag Ag Ag O O Ag O Ag Ag", "tags": "111000101010110100111100010011000101110011101011010100111101110001110000212121122211121111122121111122212111222222222221211111122122211121121222111111111111", "positions_angstrom": [[7.525, 0.894, 9.912], [0.859, 8.054, 9.431], [0.013, 8.397, 12.72], [3.056, 2.138, 5.579], [9.836, 2.84, 7.872], [6.588, 8.017, 8.829], [10.332, 6.803, 12.635], [6.633, 6.939, 7.624], [2.496, 8.238, 9.52], [5.746, 5.693, 7.136], [6.346, 4.075, 12.64], [9.728, 3.36, 6.318], [9.331, 9.8, 10.818], [3.707, 1.987, 14.436], [7.892, 8.933, 8.674], [0.934, 0.256, 12.057], [4.562, 0.267, 6.746], [6.863, 2.815, 7.812], [7.618, 6.831, 11.394], [2.583, 2.282, 11.937], [7.106, 2.708, 11.991], [6.471, 7.268, 10.228], [1.737, 2.535, 6.413], [1.404, 1.349, 7.489], [3.181, 6.99, 6.992], [0.021, 6.721, 9.883], [0.522, 5.616, 8.821], [4.098, 9.515, 7.613], [10.063, 9.895, 12.276], [2.701, 8.718, 13.98], [2.936, 9.624, 8.765], [5.341, 8.984, 8.502], [10.031, 4.957, 6.443], [10.48, 2.752, 12.241], [1.696, 6.51, 6.591], [1.053, 1.795, 11.537], [2.829, 8.332, 11.1], [0.638, 6.101, 13.86], [3.284, 7.019, 8.627], [5.412, 4.876, 8.498], [6.251, 9.348, 12.682], [0.682, 1.787, 9.937], [6.748, 5.371, 11.759], [1.871, 3.975, 7.181], [4.752, 3.702, 12.64], [6.883, 3.196, 6.217], [2.238, 5.743, 13.979], [3.395, 2.97, 13.168], [3.531, 8.483, 6.49], [3.154, 6.458, 12.86], [0.426, 2.668, 5.457], [3.351, 8.067, 12.616], [5.512, 3.273, 8.612], [0.095, 1.511, 8.444], [8.907, 6.754, 10.147], [7.41, 8.315, 12.204], [0.623, 6.242, 11.322], [8.804, 6.326, 12.598], [6.562, 4.777, 6.088], [6.027, 0.292, 11.882], [9.179, 0.045, 13.451], [8.531, 10.192, 9.472], [9.449, 0.382, 8.347], [4.343, 6.039, 6.412], [8.344, 2.953, 5.609], [6.507, 1.559, 10.956], [5.514, 2.516, 10.063], [4.886, 8.502, 12.596], [0.892, 5.282, 7.283], [4.426, 1.811, 6.37], [4.299, 2.592, 7.793], [5.72, 2.302, 5.522], [7.431, 1.887, 23.113], [0.42, 4.078, 19.392], [2.178, 0.743, 23.532], [0.722, 7.659, 18.763], [3.93, 1.893, 23.113], [9.313, 10.264, 19.812], [7.678, 4.786, 15.954], [2.175, 5.997, 23.54], [0.428, 3.146, 21.534], [9.178, 8.436, 23.482], [7.661, 6.789, 15.598], [0.599, 5.756, 18.396], [3.761, 3.064, 19.385], [5.683, 0.743, 23.536], [5.651, 4.158, 19.913], [3.973, 4.599, 18.054], [6.937, 3.128, 16.983], [7.754, 6.457, 19.571], [3.426, 9.766, 17.049], [0.425, 5.672, 21.726], [3.926, 7.147, 23.11], [0.356, 0.899, 19.031], [9.178, 9.804, 22.004], [7.524, 3.296, 18.923], [4.077, 6.095, 19.392], [6.983, 1.443, 19.031], [2.892, 8.185, 15.894], [7.204, 9.43, 17.326], [9.176, 5.995, 23.543], [0.427, 1.89, 23.113], [5.679, 9.808, 22.007], [9.517, 4.314, 15.914], [5.678, 5.999, 23.54], [4.125, 1.286, 18.757], [4.814, 7.695, 16.093], [2.392, 4.698, 20.014], [7.43, 0.422, 21.715], [5.677, 3.185, 23.487], [9.179, 3.181, 23.496], [2.177, 9.81, 22.004], [2.175, 8.438, 23.476], [0.427, 8.398, 21.523], [7.428, 7.144, 23.112], [0.427, 0.425, 21.718], [9.178, 4.554, 22.021], [7.437, 3.144, 21.534], [5.674, 8.439, 23.482], [6.504, 9.683, 14.259], [3.929, 8.399, 21.524], [0.482, 0.563, 17.175], [6.576, 8.397, 15.789], [1.876, 10.01, 19.729], [2.887, 7.592, 18.93], [7.399, 10.105, 19.132], [2.603, 6.17, 15.487], [7.433, 8.394, 21.526], [3.927, 5.671, 21.727], [5.586, 9.671, 19.876], [3.931, 0.425, 21.72], [5.678, 4.559, 22.018], [2.18, 3.184, 23.488], [7.585, 5.302, 17.999], [8.995, 4.749, 19.982], [9.585, 2.587, 18.86], [0.426, 7.146, 23.11], [9.17, 7.691, 19.075], [3.745, 9.852, 18.955], [9.177, 0.738, 23.534], [1.714, 2.482, 19.09], [7.43, 5.671, 21.726], [2.175, 4.557, 22.016], [3.93, 3.147, 21.531], [10.085, 0.335, 15.316], [1.039, 8.151, 16.927], [7.757, 1.645, 14.175], [2.263, 1.177, 15.923], [9.195, 4.13, 11.094], [10.138, 3.314, 14.22], [2.406, 4.132, 13.824], [5.828, 6.942, 19.444], [5.378, 2.259, 15.804], [6.867, 4.104, 14.178], [3.134, 3.936, 16.19], [10.081, 6.607, 16.049]]}, "structure_after_r2SCAN": {"cell_angstrom": [10.5, 10.5, 29.0], "elements": "O O O O O Si Si O Si Si Si Si O O O O O O Si O O O Si O Si Si O Si Si O O O O O O Si O O O O Si O O O O Si Si Si O O O Si Si Si O O O O O O O Si O O O Si O O Si Si O O Hf Hf O Hf Hf O Hf O O O O O Hf O O O O Hf O O Hf Hf Hf Hf Hf O Hf O O Hf Hf O O O O O O O O Hf O O Hf O Hf O O O O O Hf O O Hf O O O O O Hf O O O O Hf O Hf O O O Hf O Ag O Ag Ag Ag Ag O O Ag O Ag Ag", "tags": "111000101010110100111100010011000101110011101011010100111101110001110000212121122211121111122121111122212111222222222221211111122122211121121222111111111111", "positions_angstrom": [[7.558, 0.889, 9.909], [0.855, 8.074, 9.363], [0.052, 8.446, 12.719], [3.056, 2.138, 5.579], [9.836, 2.84, 7.872], [6.588, 8.017, 8.829], [10.368, 6.849, 12.597], [6.633, 6.939, 7.624], [2.484, 8.243, 9.49], [5.746, 5.693, 7.136], [6.38, 4.102, 12.452], [9.728, 3.36, 6.318], [9.401, 9.782, 10.767], [3.956, 2.049, 14.101], [7.892, 8.933, 8.674], [0.911, 0.351, 12.102], [4.562, 0.267, 6.746], [6.863, 2.815, 7.812], [7.69, 6.834, 11.311], [2.555, 2.415, 11.831], [7.071, 2.65, 11.968], [6.477, 7.264, 10.214], [1.737, 2.535, 6.413], [1.404, 1.349, 7.489], [3.181, 6.99, 6.992], [0.044, 6.747, 9.848], [0.522, 5.616, 8.821], [4.098, 9.515, 7.613], [10.062, 9.928, 12.244], [2.88, 8.78, 13.923], [2.936, 9.624, 8.765], [5.341, 8.984, 8.502], [10.031, 4.957, 6.443], [10.441, 2.84, 12.155], [1.696, 6.51, 6.591], [1.038, 1.865, 11.506], [2.768, 8.366, 11.072], [0.68, 6.164, 13.827], [3.284, 7.019, 8.627], [5.412, 4.876, 8.498], [6.246, 9.29, 12.546], [0.675, 1.792, 9.924], [6.945, 5.282, 11.509], [1.871, 3.975, 7.181], [4.762, 3.899, 12.389], [6.883, 3.196, 6.217], [2.277, 5.826, 13.966], [3.472, 3.107, 12.977], [3.531, 8.483, 6.49], [3.168, 6.491, 12.81], [0.426, 2.668, 5.457], [3.396, 8.08, 12.529], [5.512, 3.273, 8.612], [0.095, 1.511, 8.444], [8.937, 6.783, 10.096], [7.474, 8.327, 12.116], [0.654, 6.296, 11.286], [8.846, 6.355, 12.571], [6.562, 4.777, 6.088], [5.985, 0.234, 11.784], [9.088, 0.03, 13.369], [8.547, 10.181, 9.46], [9.449, 0.382, 8.347], [4.343, 6.039, 6.412], [8.344, 2.953, 5.609], [6.491, 1.516, 10.914], [5.504, 2.484, 10.041], [4.942, 8.38, 12.366], [0.892, 5.282, 7.283], [4.426, 1.811, 6.37], [4.299, 2.592, 7.793], [5.72, 2.302, 5.522], [7.931, 2.366, 22.571], [0.915, 4.566, 18.848], [2.678, 1.222, 22.991], [0.942, 8.303, 18.594], [4.43, 2.373, 22.571], [9.983, 10.485, 19.288], [7.921, 4.955, 15.589], [2.675, 6.476, 22.999], [0.928, 3.626, 20.992], [9.678, 8.916, 22.94], [7.664, 6.987, 15.296], [0.896, 6.41, 18.156], [4.294, 3.449, 18.872], [6.183, 1.222, 22.994], [6.18, 4.438, 19.372], [4.481, 4.714, 17.356], [7.218, 3.327, 16.634], [8.089, 6.713, 19.042], [4.06, 9.904, 16.533], [0.926, 6.151, 21.184], [4.426, 7.626, 22.568], [0.853, 1.361, 18.561], [9.679, 10.284, 21.462], [7.988, 3.497, 18.51], [4.538, 6.515, 18.291], [7.857, 1.549, 18.497], [2.927, 8.34, 15.885], [7.392, 9.524, 16.928], [9.676, 6.474, 23.001], [0.927, 2.369, 22.572], [6.18, 10.287, 21.466], [9.789, 4.591, 15.758], [6.178, 6.478, 22.998], [4.623, 1.662, 18.173], [4.852, 7.479, 16.415], [2.931, 5.186, 19.39], [7.931, 0.901, 21.173], [6.178, 3.664, 22.946], [9.679, 3.661, 22.954], [2.677, 10.29, 21.462], [2.675, 8.917, 22.934], [0.927, 8.877, 20.981], [7.929, 7.623, 22.571], [0.927, 0.904, 21.176], [9.678, 5.033, 21.479], [7.938, 3.624, 20.992], [6.174, 8.918, 22.94], [6.336, 9.598, 14.138], [4.429, 8.878, 20.982], [0.891, 0.961, 16.726], [6.472, 8.425, 15.683], [2.395, 10.451, 19.231], [3.144, 8.015, 18.347], [7.989, 10.138, 18.675], [2.642, 6.329, 15.454], [7.933, 8.873, 20.984], [4.427, 6.15, 21.185], [6.092, 10.106, 19.363], [4.432, 0.904, 21.178], [6.178, 5.038, 21.476], [2.68, 3.664, 22.946], [7.903, 5.533, 17.551], [9.486, 5.153, 19.467], [10.11, 2.996, 18.454], [0.926, 7.625, 22.568], [9.307, 8.171, 18.583], [4.274, 10.245, 18.451], [9.677, 1.217, 22.992], [2.216, 2.929, 18.558], [7.93, 6.15, 21.184], [2.675, 5.037, 21.475], [4.43, 3.626, 20.989], [10.195, 0.475, 15.092], [1.146, 8.716, 16.682], [7.877, 1.772, 14.122], [2.508, 1.158, 15.356], [9.17, 4.105, 10.864], [10.26, 3.438, 14.123], [2.504, 4.212, 13.787], [6.206, 7.291, 18.998], [5.515, 2.422, 15.605], [6.872, 4.257, 13.974], [2.884, 3.787, 16.089], [10.05, 7.222, 15.828]]}, "run_times": ["melt and quench of 2 cells with the learned potential PET-MAD, 64 runs (156 atoms): 2,082 to 5,046 s each on 4 vCPUs (AMD EPYC, Intel Xeon).", "r²SCAN relaxation, 124 runs (156 atoms): 103 to 966 s each on 16 vCPUs (AMD EPYC, Intel Xeon).", "HSE06 single point, 4 runs (156 atoms): 426 to 676 s each on 16 vCPUs (AMD EPYC, Intel Xeon)."]}